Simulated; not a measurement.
{"formula": "BaSm2Ti3O10", "space_group": "Cmcm", "property": "electronic permittivity and Born charges", "method": {"name": "HSE06 perturbation theory, with the ions held, on the structure from r²SCAN", "program": "our DFT code", "known_error": "In our tests of HSE06 on 19 crystals without moments, the electronic permittivity was typically 2% from the measured one, and at worst 35% too low, but no tested crystal had 4f in the core."}, "notes": ["The indices and the reflectance, at normal incidence, hold well below the gap and above the vibrations, and the polarisability is by Clausius and Mossotti's relation. A single permittivity is a mean over directions, and the single index and the reflectance follow from the mean electronic permittivity. The principal indices are listed lowest first, and the birefringence is their spread.", "Tensors have x along a and y in the plane of a and b, and a Born tensor is that of the atom at its site's listed position, with a row for each direction of the field. An element's sites are numbered in the structure's order.", "The remaining notes are on the crystal's structure and ground state.", "Sm is calculated as trivalent, with its 4f electrons held in the core, so their moment and levels are left out. Its PAW file is pslibrary's, regenerated with an added f projector that was set by agreement with VASP.", "Sm's empty 4f level may really lie below the conduction band, and narrow the gap.", "The gap in r²SCAN is usually too narrow, unless a real 4f level lies inside it."], "caution": "Some of these results are doubtful; see the notes after them.", "structure": {"cell": {"a": 3.88, "b": 28.057, "c": 7.603}, "sites": [["Ba", "4c", 0, 0.2565, 0.25], ["Sm", "4c", 0, 0.4273, 0.25], ["Sm", "4c", 0, 0.5805, 0.25], ["Ti", "4a", 0, 0, 0], ["Ti", "8f", 0, 0.1454, 0.5053], ["O", "4b", 0, 0.5, 0], ["O", "4c", 0, 0.1472, 0.25], ["O", "4c", 0, 0.8787, 0.25], ["O", "4c", 0, 0.9812, 0.25], ["O", "8f", 0, 0.0664, 0.0599], ["O", "8f", 0, 0.2068, 0.5481], ["O", "8f", 0, 0.3705, 0.008]], "relaxed_in": "r²SCAN", "starting_structure": "a calculated one from the Materials Project"}, "values": {"electronic_permittivity": 4.52, "refractive_index": 2.13, "principal_refractive_indices": [2.092, 2.128, 2.158], "birefringence": 0.065, "reflectance_below_the_gap": 0.13, "electronic_polarisability_Å3_per_formula_unit": 26.7, "electronic_permittivity_tensor": [[4.53, 0, 0], [0, 4.38, 0], [0, 0, 4.65]], "born_charges_e": [{"site": "Ba", "mean": 2.94, "tensor": [[2.47, 0, 0], [0, 3.41, 0], [0, 0, 2.94]]}, {"site": "Sm1", "mean": 4.0, "tensor": [[4.43, 0, 0], [0, 3.73, 0], [0, 0, 3.85]]}, {"site": "Sm2", "mean": 3.91, "tensor": [[4.31, 0, 0], [0, 3.04, 0], [0, 0, 4.38]]}, {"site": "Ti1", "mean": 5.93, "tensor": [[6.52, 0, 0], [0, 5.29, 0.17], [0, -0.09, 5.99]]}, {"site": "Ti2", "mean": 5.34, "tensor": [[5.13, 0, 0], [0, 5.1, 0.3], [0, -0.12, 5.79]]}, {"site": "O1", "mean": -2.95, "tensor": [[-5.28, 0, 0], [0, -1.64, 0.11], [0, 0.1, -1.92]]}, {"site": "O2", "mean": -2.83, "tensor": [[-1.66, 0, 0], [0, -1.72, 0], [0, 0, -5.09]]}, {"site": "O3", "mean": -2.82, "tensor": [[-2.37, 0, 0], [0, -1.85, 0], [0, 0, -4.24]]}, {"site": "O4", "mean": -2.94, "tensor": [[-2.3, 0, 0], [0, -1.8, 0], [0, 0, -4.73]]}, {"site": "O5", "mean": -2.8, "tensor": [[-2.47, 0, 0], [0, -3.61, -0.31], [0, -0.52, -2.3]]}, {"site": "O6", "mean": -2.45, "tensor": [[-1.47, 0, 0], [0, -4.03, -0.28], [0, -0.54, -1.86]]}, {"site": "O7", "mean": -2.72, "tensor": [[-4.25, 0, 0], [0, -1.69, 0.06], [0, -0.05, -2.22]]}]}, "ground_state": {"method": "r²SCAN", "program": "our DFT code", "energy_above_hull_meV_per_atom": 18, "magnetic_order_without_4f_moments": "none"}, "notes_on_the_results": {"notes": ["The structure's stability wasn't tested in HSE06. In r²SCAN a vibration at Γ is imaginary, at 74i cm⁻¹."]}, "run_times": {"this_property": ["Our DFT code, HSE06 single point (32 atoms, 15 k-points): 87 s on 16 vCPUs (Intel Xeon).", "Our DFT code, HSE06 DFPT permittivity and Born charges with their ground state (32 atoms, 15 k-points): 21 min on 32 vCPUs (Intel Xeon).", "Together these used 12 vCPU-hours."]}}